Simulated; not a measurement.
{"formula": "Fe4Ni7Pd", "space_group": "P-1", "property": "plasma frequency and Fermi velocity", "method": {"name": "r²SCAN", "program": "The DFT code and BoltzTraP2 26.3.1", "known_error": "In our tests on 28 metals, its plasma frequencies missed the measured ones by 13% in the median and were mostly too high, most of all in the magnets Fe and FeSn, at 1.7 and 2.6 times the measured."}, "notes": ["BoltzTraP2 interpolated the bands from 6121 irreducible k-points. The sums over the Fermi surface are at 300 K, without spin–orbit coupling. The plasma frequency is Drude's, unscreened. All electrons are taken to have one mean free path λ, which isn't calculated. Correlations that make electrons heavier are left out.", "These are the figures of the magnetic order that is given, and can change much with that order.", "The remaining notes are on the crystal's structure and ground state.", "r²SCAN puts the magnetic metals Cr, Fe and Co too low in energy beside many of their compounds, so one that has been made can seem unstable, most of all where that element is among its competing phases.", "r²SCAN can give a metal moments that are too large, or that the real one lacks, and can choose the wrong order."], "structure": {"cell": {"a": 4.409, "b": 5.04, "c": 6.62, "alpha": 100.76, "beta": 108.06, "gamma": 90.27}, "sites": [["Fe", "2i", 0.1793, 0.9255, 0.6713], ["Fe", "2i", 0.3265, 0.3346, 0.3363], ["Ni", "1a", 0, 0, 0], ["Ni", "2i", 0.1711, 0.4155, 0.6582], ["Ni", "2i", 0.3299, 0.8386, 0.339], ["Ni", "2i", 0.4992, 0.7553, 0.9959], ["Pd", "1c", 0, 0.5, 0]], "relaxed_in": "r²SCAN", "starting_structure": "a calculated one from the Alexandria database"}, "values": {"plasma_frequency_eV": 5.66, "rms_fermi_velocity_1e5_m_per_s": 4.4, "resistivity_times_mean_free_path_1e-16_ohm_m2": 10.4, "lowest_plasma_frequency_eV": 5.43, "highest_plasma_frequency_eV": 5.81, "resistivity_times_mean_free_path_along_best_axis_1e-16_ohm_m2": 9.08, "resistivity_times_mean_free_path_along_worst_axis_1e-16_ohm_m2": 12.8, "spin_polarisation_of_current_percent": 81}, "ground_state": {"method": "r²SCAN", "program": "dft", "energy_above_hull_meV_per_atom": 80, "magnetic_order": "ferromagnetic"}, "repeats": [{"of": "a sum over the Fermi surface", "report": ["It gave no result. It was stopped before it finished."], "run_times": {"this_calculation": ["BoltzTraP2, band interpolation and Boltzmann transport, 3 runs (12 atoms, 17 bands): from 28 s (272 irreducible k-points) to 57 s (2,211 irreducible k-points) on 4 vCPUs, summing to 2.0 min."]}}], "notes_on_the_results": {"notes": ["The plasma frequency is 5.81 eV at 12° from [1−10], 5.73 at 15° from [110] and 5.43 at 17° from the normal to the ab plane, with a root mean square of 5.66.", "The resistivity times λ is 9.08 × 10⁻¹⁶ Ω m² at 17° from [1−10], 10.1 at 10° from [110] and 12.8 at 11° from the normal to the ab plane, with a harmonic mean of 10.4.", "The mean plasma frequency is 5.39 eV for the majority spin and 1.73 eV for the minority spin, which add in squares. In these sums the two spins have 0.14 and 0.59 states per eV and atom, with root-mean-square velocities of 9.60 and 1.49 × 10⁵ m/s. With one relaxation time, the current's spin polarisation is 81%, in favour of the majority spin."]}, "run_times": {"this_property": ["r²SCAN single point with band energies, 37 runs (12 atoms, 700 k-points, spin-polarised): from 47 s (bands at 306 k-points) to 3.7 min (bands at 273 k-points) on 16 vCPUs, summing to 73 min.", "BoltzTraP2, band interpolation and Boltzmann transport, 3 runs (12 atoms): from 33 s (17 bands, 272 irreducible k-points) to 63 s (18 bands, 2,211 irreducible k-points) on 4 vCPUs (Intel Xeon), summing to 2.4 min.", "BoltzTraP2, band interpolation and Boltzmann transport (12 atoms, 18 bands, 6,121 irreducible k-points): 1.9 min on 32 vCPUs (Intel Xeon).", "Together these used 21 vCPU-hours."]}}